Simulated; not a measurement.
{"formula": "Nb5VRu2", "space_group": "I4/mmm", "property": "Mössbauer parameters", "of": {"nucleus": "99Ru"}, "method": {"name": "r²SCAN", "program": "dft", "known_error": "In our tests its isomer shifts missed 11 measured ones by 0.06 mm/s on average, of a range of 1.9."}, "notes": ["The parameters are for atoms at rest. Velocities are for the γ ray of 89.4 keV. The coupling is eQVzz, for the excited level's tabulated quadrupole moment Q of +231 mb (Stone, IAEA, INDC(NDS)-0833, 2021).", "The isomer shift is against Ru metal, from the density at the nucleus by a straight line that is fitted to the measured shifts of 11 sites. Four of those are complex ions, which we calculated in salts of our own choice. We haven't compared this nucleus's calculated couplings with measured ones."], "values": {"sites": {"Ru": {"isomer_shift_mm_per_s": 0.11, "quadrupole_coupling_mm_per_s": 0.58, "Vzz_1e21_V_per_m2": 7.45, "asymmetry": 0.39, "Vzz_axis": "along c"}}}, "structure": {"cell": {"a": 6.38, "c": 6.358}, "sites": [["Nb", "2a", 0, 0, 0], ["Nb", "8f", 0.25, 0.25, 0.25], ["V", "2b", 0, 0, 0.5], ["Ru", "4c", 0, 0.5, 0]], "relaxed_in": "r²SCAN", "starting_structure": "a calculated one from the Alexandria database"}, "ground_state": {"method": "r²SCAN", "program": "dft", "energy_above_hull_meV_per_atom": 21, "magnetic_order": "none"}, "notes_on_the_results": {"notes": ["By Löwdin's projections, Ru's d orbitals hold 7.26 electrons, and dxy + dx²−y² − (dxz + dyz)/2 − dz² is +0.04, with z along the axis of Vzz. These counts move charge from anions to cations, so they compare only between sites with like neighbours, and to about 0.03 electron. A positive imbalance makes Vzz more positive, but uneven p orbitals, which aren't counted, often outweigh it."]}, "run_times": {"this_property": ["r²SCAN single point with electric field gradients (8 atoms, 2,916 k-points): 12 s on 16 vCPUs (AMD EPYC).", "r²SCAN single point with electric field gradients (8 atoms, 1,372 k-points): 19 s on 4 vCPUs (AMD EPYC).", "r²SCAN single point (8 atoms, 9×9×9 k-mesh): 18 s on 4 vCPUs (AMD EPYC).", "Together these used 5.7 vCPU-minutes."]}}